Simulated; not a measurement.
{"formula": "Ni5GaAs2", "space_group": "Immm", "property": "relaxed structure and formation energy", "method": {"name": "r²SCAN", "program": "dft", "known_error": "On compounds other than oxides and halides in our tests, it missed measured formation enthalpies by 0.06 eV per atom and volumes by 1.6% on average. Its competing phases and elements may have used any of our builds. Put on one zero, their energies agreed within 0.13 meV per atom in nine of ten, but about one magnetic run in fifty ended in another state."}, "notes": ["A learned potential took the relaxation's first steps, and DFT finished it. No distortion of lower symmetry was looked for, except any that an order of spins or orbitals brings, so the crystal may be unstable against one.", "The hull is built from a list of measured and predicted phases of these elements, in the same method. Most of those were relaxed by a learned potential and then loosely by DFT, which in a few left the potential's cell as it was.", "In our tests the cohesive energies of 22 transition metals missed by 0.4 eV per atom on average, and a compound carries its elements' errors in proportion.", "The states at the Fermi level are averaged over about 0.1 eV.", "A label such as Ni1 counts that element's sites, in the structure's order.", "Our list of phases has no other structure of this formula, so none was compared."], "values": {"formation_energy_eV_per_atom": -0.273, "energy_above_hull_meV_per_atom": 42, "cohesive_energy_eV_per_atom": 4.25, "band_gap_eV": 0.0, "states_at_fermi_level_per_eV_per_atom": 0.68, "unenhanced_sommerfeld_coefficient_mJ_per_K2_per_mol_of_atoms": 1.6, "density_g_per_cm3": 8.45, "volume_Å3_per_atom": 12.61, "magnetic_order": "none", "dimensions_of_bonding": 3, "is_polar": false, "nearest_neighbours_Å": {"Ni–As": 2.31, "Ni–Ga": 2.51}, "neighbours": {"Ni1": "2 As at 2.31 Å, 2 Ga at 2.51 Å and 8 Ni at 2.55 Å", "Ni2": "3 As (1 at 2.32 and 2 at 2.43 Å), 5 Ni at 2.50 to 2.58 Å and 2 Ga at 2.55 Å", "Ga": "10 Ni (2 at 2.51 and 8 at 2.55 Å)", "As": "7 Ni (1 at 2.31, 2 at 2.32 and 4 at 2.43 Å)"}, "shortest_distances_of_other_pairs_Å": {"Ga–Ga": 3.62}, "lowest_mixture_of_other_formulas": [{"formula": "Ni11As8", "space_group": "P4_12_12", "share_of_atoms": 0.505, "formation_energy_eV_per_atom": -0.309, "structure_is_from": "the Materials Project"}, {"formula": "Ni5GaAs", "space_group": "P4/mmm", "share_of_atoms": 0.261, "formation_energy_eV_per_atom": -0.284, "structure_is_by_analogy": true}, {"formula": "Ni5Ga3", "space_group": "Cmmm", "share_of_atoms": 0.234, "formation_energy_eV_per_atom": -0.359, "structure_is_from": "the Materials Project"}], "energy_above_that_mixture_meV_per_atom": 42}, "structure": {"cell": {"a": 3.617, "b": 5.02, "c": 11.111}, "sites": [["Ni", "2a", 0, 0, 0], ["Ni", "8l", 0, 0.2513, 0.3841], ["Ga", "2d", 0.5, 0, 0.5], ["As", "4i", 0, 0, 0.2083]], "relaxed_in": "r²SCAN", "before_relaxation": {"source": "a calculated one from the Alexandria database", "space_group": "Immm", "cell": {"a": 3.658, "b": 5.075, "c": 11.234}, "sites": [["Ni", "2a", 0, 0, 0], ["Ni", "8l", 0, 0.251, 0.384], ["Ga", "2d", 0.5, 0, 0.5], ["As", "4i", 0, 0, 0.2084]]}}, "notes_on_the_results": {"notes": ["Through its 2 As, Ni1 shares corners with 12 Ni (Ni–As–Ni 65 to 147°). Through its 3 As, Ni2 shares edges with 3 Ni, and corners with 12 Ni (Ni–As–Ni 65 to 147°). That count leaves out Ga.", "The formation energy is relative to ferromagnetic fcc Ni, α-Ga and black As (not its usual form).", "The relaxed crystal is itself among the listed phases, one from Alexandria.", "No lower state came from starting with parallel or opposed spins."]}, "run_times": {"relaxation_and_ground_state": ["The learned potential PET-OMat, first guess at the structure, which DFT may not use (8 atoms): 12 s on 4 vCPUs (Intel Xeon).", "r²SCAN single point, 10 runs (8 atoms): from 8 s (320 k-points, light settings) to 25 s (320 k-points, spin-polarised, light settings) on 4 vCPUs (AMD EPYC), summing to 2.8 min.", "r²SCAN single point (16 atoms, 160 k-points, spin-polarised, light settings): 12 s on 16 vCPUs (AMD EPYC).", "r²SCAN relaxation (8 atoms, 432 k-points, 6 steps): 9 s on 16 vCPUs (AMD EPYC).", "r²SCAN single point with band energies (8 atoms, 480 k-points, bands at 327 k-points): 13 s on 16 vCPUs (AMD EPYC).", "Together these used 21 vCPU-minutes."]}}